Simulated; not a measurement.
{"formula": "SrCI", "space_group": "C2/m", "property": "Bader charges", "method": {"name": "r²SCAN+rVV10, with Bader's analysis of the density", "program": "our DFT code", "known_error": "In our tests on over 100 crystals, our DFT code's and VASP's mean charges of an element differed by 0.01 e in the median, and by about 0.3 e at most, in perchlorates, where our DFT code's match a calculation with all the electrons."}, "notes": ["A Bader charge is not an oxidation state: in a salt it's usually smaller, and in an alloy it also counts how the atoms share the space.", "Our own script averages the atoms' charges, and gives any maximum of the density on a bond between two like atoms of a non-metal or metalloid to those atoms.", "The values leave out spin–orbit coupling.", "The remaining notes are on the crystal's structure and ground state.", "The gap in r²SCAN+rVV10 is typically 20 to 30% too narrow, by our tests.", "With spin–orbit coupling a gap in r²SCAN+rVV10 is usually too narrow, so it needn't be nearer the real one than the gap without."], "values": {"mean_charges_e": {"Sr": 1.56, "C": -0.8, "I": -0.76}, "mean_basin_volumes_Å3": {"Sr": 19.6, "C": 19.8, "I": 54.6}}, "structure": {"cell": {"a": 7.36, "b": 5.025, "c": 10.23, "beta": 89.02}, "sites": [["Sr", "4i", 0.1725, 0, 0.1568], ["C", "4g", 0, 0.3754, 0], ["I", "4i", 0.1957, 0, 0.6636]], "relaxed_in": "r²SCAN+rVV10", "starting_structure": "a calculated one from the Alexandria database"}, "ground_state": {"method": "r²SCAN+rVV10", "program": "our DFT code", "energy_above_hull_meV_per_atom": 59, "magnetic_order": "none"}, "run_times": {"this_property": ["Our DFT code, r²SCAN+rVV10 single point with Bader charges (6 atoms, 192 k-points): 34 s on 4 vCPUs (Intel Xeon)."]}}